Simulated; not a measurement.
{"formula": "MgGa2Se2S2", "space_group": "R-3m", "property": "point defect", "of": {"defect": "Ga vacancy"}, "method": {"name": "r²SCAN+rVV10 supercell at one k-point, searched from several starting structures in PBEsol, corrected for its size, and set against HSE06's band edges", "program": "VASP 6.6.1, with our DFT code for the band edges and the permittivity, and pydefect 0.10.1 for the correction"}, "notes": ["Charges from +3 to −3 were calculated, in a supercell of 49 atoms whose images lie 10.1 Å apart. There, at one mean-value k-point, away from Γ, VASP relaxed 45 defect structures with PBEsol, and then, with r²SCAN+rVV10, the best at each charge that the defect held. A relaxation stops, often at its first step in the second functional, once it is predicted to gain under 4 meV more in the first or 8 meV in the second, and that gain is counted. One that runs out of steps may have up to 50 meV left. The size correction (after Kumagai and Oba) uses a static permittivity of 6.6 to 10.4 by axis.", "The remaining notes are on the crystal's structure and ground state.", "The gap in r²SCAN+rVV10 is typically 20 to 30% too narrow, by our tests."], "caution": "Some of these results are doubtful; see the notes after them.", "values": {"host_band_gap_eV": 2.38, "stable_charges": [2, 1, -1, -3], "further_charges_may_be_stable": true, "transition_levels": [{"charges": "+2/+1", "above_valence_band_eV": 0.04, "below_conduction_band_eV": 2.34}, {"charges": "+1/-1", "above_valence_band_eV": 1.05, "below_conduction_band_eV": 1.32}, {"charges": "-1/-3", "above_valence_band_eV": 1.87, "below_conduction_band_eV": 0.51}], "formation_energy_with_fermi_level_at_valence_band_top_eV": {"+3": 1.55, "+2": 0.92, "+1": 0.97, "0": 2.36, "-1": 3.08, "-2": 4.99, "-3": 6.83}, "formation_energy_with_fermi_level_in_mid_gap_eV": 1.89, "growth_for_these_energies": {"favours_the_defect": "most", "chemical_potentials_from_elements_at_0_K_eV": {"Ga": -1.85}, "in_equilibrium_with": ["elemental Se", "solid MgGa₂S₄ from the Materials Project", "solid MgS from the Materials Project"]}, "opposite_growth": {"chemical_potentials_from_elements_at_0_K_eV": {"Ga": -0.37}, "in_equilibrium_with": ["solid MgS from the Materials Project", "solid GaS from the Materials Project", "solid GaSe from the Materials Project"], "adds_to_formation_energy_eV": 1.48}, "unpaired_electrons": {"+2": 1, "+1": 0, "-1": 0, "-3": 0}, "capture_of_a_carrier": {"charge_before": 0, "captures": "hole", "zero_phonon_line_eV": 1.4, "relaxation_energy_eV": 1.39, "mean_phonon_energy_meV": null, "huang_rhys_factor": null, "classical_barrier_to_nonradiative_capture_eV": null, "emission_peak_if_radiative_eV": null, "emission_width_at_300_K_eV": null}}, "structure": {"cell": {"a": 3.806, "c": 37.604}, "sites": [["Mg", "3a", 0, 0, 0], ["Ga", "6c", 0, 0, 0.2401], ["Se", "6c", 0, 0, 0.1227], ["S", "6c", 0, 0, 0.2982]], "relaxed_in": "r²SCAN+rVV10", "starting_structure": "a calculated one, made by putting other elements into a structure from the Materials Project or the Crystallography Open Database and relaxing it with the learned potential PET-OMat"}, "ground_state": {"method": "r²SCAN+rVV10", "program": "our DFT code", "energy_above_hull_meV_per_atom": 0, "magnetic_order": "none"}, "notes_on_the_results": {"notes": ["Aligned by the mean electrostatic potential, HSE06's valence-band top lies 0.36 eV below r²SCAN+rVV10's, and its conduction-band bottom 0.21 eV above r²SCAN+rVV10's, whose gap is 1.81 eV with the supercell's settings. Unless it is said below, a deep level stays put while those edges move, so its depth changes by that edge's shift.", "The level (+1/−1) takes more than one electron at once (negative U), and there the charge 0 lies 0.34 eV higher. The level (−1/−3) takes more than one electron at once, but there the charge −2 lies 0.04 eV higher, so near that a negative U isn't shown.", "At a charge of −3, its nearest S (at first 2.18 Å away) moves about 0.05 Å inwards, and its 3 nearest Se (at first 2.46 Å away) move about 0.05 Å outwards. At a charge of −1, one Se atom nearby moves 1.2 Å towards the site, and then has 1 S at 2.24 Å and 2 Ga at 2.55 Å. At a charge of +1, one S atom nearby moves 1.9 Å, into the empty site, and then has 2 Se at 2.26 Å. At a charge of +2, with one unpaired electron and 84% of the atoms' spin on one Se and one S, one S atom nearby moves 2.1 Å, into the empty site, and then has 2 Se at 2.26 Å.", "At a charge of 0 the defect can capture a hole from the valence-band top, which frees 1.40 eV. The atoms then rearrange, by 14.6 amu^½ Å in mass-weighted distance, and give 1.39 eV to phonons, so the emission peaks at 0.00 eV. An atom moves by 1.5 Å or more, so that distance is too long if a like site lies nearer. By the forces that set off that motion, the phonons' mean energy is 4 meV, and so the Huang–Rhys factor is 311. That makes the band 0.19 eV wide at half its height in the cold, and 0.63 eV at 300 K. The two states' parabolas cross 0.00 eV up, which is the classical barrier to capture without light. Any error in HSE06's gap passes into these energies. This capture is at the level (+1/0), 1.40 eV above the valence-band top and 0.98 eV below the conduction-band bottom. That isn't among the levels above, since the state at a charge of 0 misses being stable by 0.34 eV where it comes nearest. In that state, with one unpaired electron and 63% of the atoms' spin on two Se, one Se atom nearby moves 1.2 Å towards the site, and then has 1 S at 2.24 Å and 2 Ga at 2.55 Å. One pair of parabolas doesn't describe so long a move, so the phonons' energy, the Huang–Rhys factor and the barrier can't be trusted. By these energies so much of what the capture frees goes to phonons that it would hardly give light, so its peak and width are only for information. In our tests in GaN, this method's emission peaks were 0.15 to 0.9 eV too low.", "At a charge of −1 or above, the vacancy's holes can bond the anions around it in many ways. So further starting structures brought those anions together, or moved one towards the empty site. The most promising new structures, if any, were also relaxed in r²SCAN+rVV10, and count where it finds them clearly lower. A still lower one isn't ruled out. That near the valence-band top, and at so high a charge, (+2/+1) may not lie in the gap at all, given the error of the correction for the cell's size.", "With the Fermi level less than 0.10 eV below the conduction-band bottom its energy is below zero, so it would form until it had pushed the Fermi level back.", "At a charge of +3, where it isn't stable, the last carriers may be the band's own, which only so small a cell holds near the defect. The size correction reaches 2.3 eV, so the energy at a charge of −3 is less sure. The level (+2/+1) lies inside r²SCAN's own valence band, and would leave the gap if it moved with that edge to HSE06's. Only the nearest neighbours are listed, so longer bonds may be left out."], "on_the_method": {"known_error": "This sort of defect wasn't checked systematically, but donors' levels deeper than 0.1 eV were 0.4 eV from measured ones on average, and anion vacancies' 0.6 eV; formation energies were 0.5 eV off for Schottky and Frenkel pairs, nearly all in halides, and a like calculation of neutral oxygen vacancies was 0.8 eV off."}}, "run_times": {"this_property": ["Our DFT code, r²SCAN single point, 2 runs (7 atoms): 6 s (100 k-points) and 8 s (256 k-points) on 4 vCPUs (AMD EPYC).", "Our DFT code, r²SCAN single point with band energies, 2 runs (7 atoms, 100 k-points): 6 s (bands at 3 k-points) and 10 s (bands at 59 k-points) on 4 vCPUs (AMD EPYC).", "Our DFT code, HSE06 single point with band energies (7 atoms, 100 k-points, bands at 2 k-points): 6.7 min on 16 vCPUs (AMD EPYC).", "Our DFT code, r²SCAN single point with band energies (7 atoms, 128 k-points, bands at 4 k-points): 10 s on 4 vCPUs (Intel Xeon).", "Our DFT code, r²SCAN DFPT Γ-point phonons, permittivity and Born charges with their ground state (7 atoms, 98 k-points, further k-points of its own for the field's response): 14 s on 16 vCPUs (AMD EPYC).", "pydefect, finite-size charge corrections, 52 runs: 2 to 3 s each on 4 vCPUs (AMD EPYC), summing to 1.8 min.", "Its runs, timed or not, include those on the perfect crystal, and any on an element, but not those behind its hull of competing phases."]}}